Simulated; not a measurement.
{"series": "the Si 2p line of Si that is bonded to three N and one Si at an interface, from that of the Si there, by the stack", "what_changes": "the stack, and the atom's own place and strain", "about": "These values are gathered from the members' own records, and the series may have further members that aren't given here. A pair of members is compared in the methods that have both. The methods disagree on it if two put it in opposite orders, each by more than any stated margin, and it's otherwise too close to tell if one is within that margin. Signs are counted likewise. A percentage is null where the mean size is within the margin. Agreement between methods doesn't show that they're right.", "quantities": [{"quantity": "its shift, in eV", "methods_and_checks": ["XPS binding energies by ΔSCF in VASP 6.6.1, with plane waves to 420 eV and PAW potentials, in the screened hybrid HSE06, the meta-GGA r²SCAN and the GGA PBEsol, each self-consistent. A binding energy is the total energy with one core electron taken from one atom, less the ground state's, with the atoms held. The valence electrons relax about the hole. The hole is spherical and has no spin, and the other core electrons are frozen, so there are no multiplets, spin–orbit splittings, satellites or widths. The structures were relaxed beforehand in our DFT code's HSE06. The runs have the one k-point (¼, ¼, ¼). The electron leaves the cell, and the hole's periodic images are removed by this study's own solution of Komsa and Pasquarello's model, with the layers' calculated optical permittivities. That leaves a lone hole at its nearest interface, with the thick layer on each side going on for ever, and with any layer of under 8.5 Å between them as it is. No layer has free carriers. Each binding energy is calculated as a difference from the same line in a gas, and put on an absolute scale by the measured Si 2p at 107.3 eV in SiH₄ (as given in Ozaki, arXiv:1607.05544, 2016). A shift uses no measured value. The valence edge of Si is its bulk's, at the layer's middle in the clean stack, in each functional's own bands, and a crystal's includes spin–orbit coupling. Its distance from this cell's last filled level is our DFT code's, with r²SCAN's for PBEsol. A measurement from the Fermi level is higher by that level's height over the edge. Against measurements, this study's HSE06 values (r²SCAN's at metals) were off on average by 0.32 eV (28.4%) in 55 shifts of atoms at interfaces or defects (with the right sign in 50 of the 51 of 0.3 eV or more), 0.33 eV (12.1%) in 16 shifts between layers (with the right sign in 16 of the 16 of 0.3 eV or more) and 0.42 eV (42% of a typical shift of 1 eV) in 38 lines counted from another element's or from a metal's Fermi level. Our marks are 25% with nine right signs in ten for each of the first two groups, and 0.5 eV for the third. By those, the first misses. Without GeO₂'s values, whose miss led us to change Ge's PAW file, the first group was 0.29 eV (26.6%) off, and the first misses. 49 more measured values have no calculated one. A measured peak's assignment to a bonding is itself often inferred, and some were measured on another shell, as Ga's and Ge's 3d. Of the shifts in the first two groups, Si's 36 were 0.20 eV (10.8%) off. As a test of the frozen core, HSE06's shifts between gas molecules were set against all-electron ΔSCF in PySCF: Si 2p was, on average over 5 shifts, 0.26 eV (12%) too large. Each value is one atom's, in one small model, and atoms of one bonding differ by a few tenths of an eV in a glass. The core is frozen but for the hole."], "members": [{"member": "Si118 in a stack of Si₄O₅N₂ on Si(001), 1.4 Å into the amorphous Si₄O₅N₂ from interface 1", "HSE06": 2.53, "r²SCAN": 2.57, "PBEsol": 2.32}, {"member": "Si157 in a stack of Si₃N₄ on Si(001), at interface 2", "HSE06": 2.17, "r²SCAN": 2.18, "PBEsol": 1.93}, {"member": "Si158 in a stack of Si₃N₄ on Si(001), 0.8 Å into the amorphous Si₃N₄ from interface 1", "HSE06": 1.58, "r²SCAN": 1.64, "PBEsol": 1.42}, {"member": "Si194 in a stack of Si₂N₂O on Si(001), 0.8 Å into the amorphous Si₂N₂O from interface 2", "HSE06": 1.42, "r²SCAN": 1.47, "PBEsol": 1.26}], "agreement": {"margin": 0.1, "all methods": {"on_each_member's_sign": {"agree": 4, "disagree": 0}, "on_each_pair's_order": {"agree": 6, "disagree": 0}}, "r²SCAN against HSE06": {"on_each_member's_sign": {"agree": 4, "disagree": 0}, "on_each_pair's_order": {"agree": 6, "disagree": 0}, "mean_difference": 0.04, "mean_absolute_difference_as_percent_of_the_mean_size": 2.1, "mean_absolute_difference_in_changes_between_members_as_percent_of_their_mean_size": 4.1}, "PBEsol against HSE06": {"on_each_member's_sign": {"agree": 4, "disagree": 0}, "on_each_pair's_order": {"agree": 6, "disagree": 0}, "mean_difference": -0.193, "mean_absolute_difference_as_percent_of_the_mean_size": 10.0, "mean_absolute_difference_in_changes_between_members_as_percent_of_their_mean_size": 7.4}}}]}